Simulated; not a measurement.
{"formula": "CuAlO2", "space_group": "P6_3/mmc", "property": "vacancy", "of": {"defect": "O vacancy", "charge": 0}, "method": {"name": "r²SCAN supercell, relaxed in a fixed cell", "program": "dft", "known_error": "In 25 pure metals the vacancy's energy was 0.3 eV from the measured one on average and up to 1.1 eV off, and O's in twelve oxides 0.8 eV and up to 1.9; no alloy or metallic compound was checked, and of magnetic compounds only two oxides, whose O vacancies were 0.3 and 0.9 eV too high."}, "notes": ["It is in a supercell of 128 atoms that repeats every 11.3 Å.", "In the compound the chemical potential of O is at most its element's, and wherever it is lower, the vacancy costs less by as much.", "Only the neutral defect was calculated, though in a crystal with a gap a charged one may cost less.", "The remaining notes are on the crystal's structure and ground state.", "r²SCAN puts Cu's and Ag's filled d levels too high, so such a compound's gap is typically 0.8 to 1.5 eV too narrow, and can close."], "structure": {"cell": {"a": 2.845, "c": 11.295}, "sites": [["Cu", "2c", "1/3", "2/3", 0.25], ["Al", "2a", 0, 0, 0], ["O", "4f", "1/3", "2/3", 0.0853]], "relaxed_in": "r²SCAN", "starting_structure": "a measured one from the Crystallography Open Database"}, "values": {"formation_energy_with_its_atom_put_in_its_element_eV": 6.14, "the_same_with_no_atom_moved_eV": 6.53, "element_as": "O₂ molecules", "change_of_net_moment_muB": 0.0}, "ground_state": {"method": "r²SCAN", "program": "dft", "energy_above_hull_meV_per_atom": 0, "magnetic_order": "none"}, "notes_on_the_results": {"notes": ["Relaxing moves the nearest atoms: 1 Cu by 0.37 Å inwards; 3 Al by under 0.01 Å on average.", "The crystal's gap in r²SCAN is 2.26 eV, and the vacancy leaves no level deep in it, and no free electrons or holes. Its filled levels lie up to about 0.2 eV above the valence band, so any electrons that it frees lie there or lower.", "A learned potential (PET-OMat) gave DFT its first guess, and found no other low minimum by pushing the atoms around this vacancy. From the undistorted crystal, DFT reached the same energy."]}, "run_times": {"this_property": ["The learned potential PET-OMat, relaxations of a supercell with a vacancy (127 atoms, 1 defect position): 79 s on 16 vCPUs (AMD EPYC).", "r²SCAN relaxation in a fixed cell, 3 runs (2×2×2 k-mesh): from 37 s (128 atoms, 5 steps) to 60 s (127 atoms, 6 steps) on 16 vCPUs (AMD EPYC), summing to 2.5 min.", "r²SCAN single point, 6 runs (127 atoms): from 30 s (2×2×2 k-mesh) to 75 s (3×3×3 k-mesh) on 16 vCPUs (AMD EPYC), summing to 5.2 min.", "r²SCAN single point, 2 runs (8 atoms): 3 s (128 k-points) and 4 s (432 k-points) on 4 vCPUs.", "Together these used 2.4 vCPU-hours.", "Its runs, timed or not, include those on the perfect crystal, but not any shared ones behind its element's energy."]}}